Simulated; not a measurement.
{"formula": "Nb2RuSi2", "space_group": "C2/m", "property": "plasma frequency and Fermi velocity", "method": {"name": "r²SCAN", "program": "The DFT code and BoltzTraP2 26.3.1", "known_error": "In our tests on 28 metals, its plasma frequencies missed the measured ones by 13% in the median and were mostly too high, most of all in the magnets Fe and FeSn, at 1.7 and 2.6 times the measured."}, "notes": ["BoltzTraP2 interpolated the bands from 1014 irreducible k-points. The sums over the Fermi surface are at 300 K, without spin–orbit coupling. The plasma frequency is Drude's, unscreened. All electrons are taken to have one mean free path λ, which isn't calculated. Correlations that make electrons heavier are left out."], "values": {"plasma_frequency_eV": 2.56, "rms_fermi_velocity_1e5_m_per_s": 3.21, "resistivity_times_mean_free_path_1e-16_ohm_m2": 25.6, "lowest_plasma_frequency_eV": 2.47, "highest_plasma_frequency_eV": 2.71, "resistivity_times_mean_free_path_along_best_axis_1e-16_ohm_m2": 22.6, "resistivity_times_mean_free_path_along_worst_axis_1e-16_ohm_m2": 27.7}, "structure": {"cell": {"a": 9.885, "b": 3.825, "c": 9.14, "beta": 118.57}, "sites": [["Nb", "4i", 0.0133, 0, 0.1819], ["Nb", "4i", 0.1871, 0, 0.5989], ["Ru", "4i", 0.2788, 0, 0.13], ["Si", "4i", 0.364, 0, 0.927], ["Si", "4i", 0.4774, 0, 0.618]], "relaxed_in": "r²SCAN", "starting_structure": "a calculated one from the Alexandria database"}, "ground_state": {"method": "r²SCAN", "program": "dft", "energy_above_hull_meV_per_atom": 57, "magnetic_order": "none"}, "notes_on_the_results": {"notes": ["The plasma frequency is 2.71 eV at 4° from c, 2.50 at 4° from the normal to the bc plane and 2.47 along b, with a root mean square of 2.56. On their own k-mesh, these sums have 0.37 states per eV and atom at the Fermi level.", "The resistivity times λ is 22.6 × 10⁻¹⁶ Ω m² at 9° from c, 27.1 at 9° from the normal to the bc plane and 27.7 along b, with a harmonic mean of 25.6."]}, "run_times": {"this_property": ["r²SCAN single point with band energies, 5 runs (10 atoms, 300 k-points): from 8 s (bands at 134 k-points) to 19 s (bands at 1,014 k-points) on 16 vCPUs (AMD EPYC), summing to 62 s.", "BoltzTraP2, band interpolation and Boltzmann transport, 3 runs (10 atoms, 6 bands): from 3 s (134 irreducible k-points) to 7 s (1,014 irreducible k-points) on 4 vCPUs (Intel Xeon), summing to 13 s.", "Together these used 17 vCPU-minutes."]}}